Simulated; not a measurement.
{"formula": "K2NaAlAs2", "space_group": "Ibam", "property": "band gap", "method": {"name": "HSE06, without phonons or spin–orbit coupling, but for the values that name the coupling", "program": "dft", "known_error": "In our tests on 150 semiconductors to which it gave 1 to 4 eV, HSE06 missed the measured gap by 0.3 eV on average, and was up to about 1 eV too narrow in ionic ones."}, "notes": ["HSE06's band edges were sought on its k-mesh, at points where the ground state's bands lie at or near their edges, and where its own levels pointed to a narrower gap. So a place that symmetry doesn't fix is usually taken from those bands, and is only rough.", "Coordinates of k are in the reciprocal axes of the conventional cell."], "structure": {"cell": {"a": 6.689, "b": 14.841, "c": 6.433}, "sites": [["K", "8j", 0.2356, 0.1752, 0], ["Na", "4a", 0, 0, 0.25], ["Al", "4b", 0.5, 0, 0.25], ["As", "8j", 0.2022, 0.4051, 0]], "relaxed_in": "r²SCAN+rVV10", "starting_structure": "a calculated one from the Materials Project"}, "values": {"band_gap_eV": 1.95, "gap_type": "indirect", "valence_top_at": "near k = (0.5, 0, 0)", "conduction_bottom_at": "Γ", "least_direct_gap_eV": 2.17, "least_direct_gap_at": "Γ", "band_gap_with_spin_orbit_eV": 1.95}, "ground_state": {"method": "r²SCAN+rVV10", "program": "dft", "energy_above_hull_meV_per_atom": 0, "band_gap_eV": 1.68, "magnetic_order": "none"}, "notes_on_the_results": {"notes": ["Spin–orbit coupling doesn't change the gap in r²SCAN on this structure, and so is taken not to change HSE06's."]}, "run_times": {"this_property": ["HSE06 single point with band energies (12 atoms, 32 k-points, bands at 6 k-points): 26 s on 16 vCPUs (Intel Xeon).", "r²SCAN single point, 2 runs (12 atoms): 8 s (32 k-points) and 17 s (128 k-points) on 4 vCPUs (AMD EPYC).", "r²SCAN single point with band energies (12 atoms, 32 k-points, bands at 60 k-points): 6 s on 16 vCPUs (AMD EPYC).", "r²SCAN single point with band energies (12 atoms, 32 k-points, bands at 11 k-points): 11 s on 4 vCPUs (AMD EPYC).", "r²SCAN+SOC single point with band energies (12 atoms, 32 k-points, with a search for the band edges over many further k-points): 12 s on 16 vCPUs (AMD EPYC).", "Together these used 14 vCPU-minutes.", "Of these, the runs added for a study of the band edges with spin–orbit coupling (methods run: r²SCAN, r²SCAN+SOC) used 7.2 vCPU-minutes.", "A calculation may also rest on runs that weren't added for it."]}}